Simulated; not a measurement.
{"formula": "BaCa(O2)2", "space_group": "P-1", "property": "Seebeck coefficient against doping and temperature", "of": {"carriers": "electrons"}, "method": {"name": "Boltzmann equation at a constant relaxation time, on HSE06's bands with spin–orbit coupling, as our own script fitted them to its levels and r²SCAN's", "program": "The DFT code and BoltzTraP2 26.3.1", "known_error": "In our only tests with gaps over 1 eV in r²SCAN, on three oxides and TiCoSb, whose gaps reach 2.2 eV, it fell short of all 14 measured coefficients, typically by a third."}, "notes": ["BoltzTraP2 interpolated the bands from 678 k-points that symmetry leaves distinct, and misses further points near the edges by about 1 meV.", "Each mass is that of one parabolic band with as many electrons and the same conductivity or Seebeck coefficient.", "The values without an axis are for grains of all orientations side by side. In so low a symmetry the axes are the conductivity's principal ones, which are found anew at each doping and temperature.", "While one sign of carrier conducts, the coefficient depends on how the relaxation time changes with energy, and not on its length. The second set of values has scattering in proportion to the density of states, which in doped crystals missed measurements by more, nearly always falling short, and sometimes had the wrong sign.", "Doping only moves the Fermi level in the static crystal's bands, which is crude at 10²¹ per cm³. Phonon drag and polarons are left out, and whether the crystal can be so doped or so heated isn't calculated.", "The remaining notes are on the crystal's structure and ground state.", "The gap in r²SCAN is typically 20 to 30% too narrow, by our tests."], "caution": "Some of these results are doubtful; see the notes after them.", "structure": {"cell": {"a": 3.963, "b": 4.114, "c": 5.643, "alpha": 88.51, "beta": 87.45, "gamma": 80.05}, "sites": [["Ba", "1a", 0, 0, 0], ["Ca", "1h", 0.5, 0.5, 0.5], ["O", "2i", 0.0641, 0.1594, 0.4968], ["O", "2i", 0.4251, 0.4318, 0.8997]], "relaxed_in": "r²SCAN", "starting_structure": "a calculated one from the Open Quantum Materials Database"}, "values": {"net_doping_per_cm3": [1e+18, 1e+19, 1e+20, 1e+21], "seebeck_coefficient_microvolt_per_K": {"300 K": [-472, -278, -109, -35], "600 K": [-567, -370, -185, -67], "900 K": [-628, -430, -240, -97]}, "seebeck_coefficient_with_scattering_by_density_of_states_microvolt_per_K": {"300 K": [-421, -229, -72, -13], "600 K": [-510, -313, -132, -27], "900 K": [-562, -365, -176, -41]}, "seebeck_coefficient_by_axis_microvolt_per_K": {"best conducting": {"300 K": [-474, -279, -111, -38], "600 K": [-570, -374, -189, -70], "900 K": [-632, -435, -245, -99]}, "second": {"300 K": [-468, -273, -103, -24], "600 K": [-556, -359, -172, -50], "900 K": [-610, -412, -221, -80]}, "third": {"300 K": [-472, -278, -110, -37], "600 K": [-569, -372, -188, -72], "900 K": [-634, -436, -247, -111]}}, "conductivity_over_relaxation_time_1e18_per_ohm_m_s": {"300 K": [0.044, 0.44, 4.2, 35], "600 K": [0.042, 0.42, 4.1, 34], "900 K": [0.039, 0.39, 3.9, 33]}, "conductivity_over_relaxation_time_by_axis_1e18_per_ohm_m_s": {"best conducting": {"300 K": [0.088, 0.87, 8.6, 76], "600 K": [0.085, 0.85, 8.3, 75], "900 K": [0.082, 0.81, 8.0, 72]}, "second": {"300 K": [0.033, 0.33, 3.0, 18], "600 K": [0.029, 0.29, 2.7, 18], "900 K": [0.026, 0.26, 2.4, 17]}, "third": {"300 K": [0.012, 0.12, 1.1, 9.9], "600 K": [0.011, 0.11, 1.1, 9.8], "900 K": [0.011, 0.11, 1.1, 9.8]}}, "fermi_level_above_the_conduction_band_bottom_eV": {"300 K": [-0.08, -0.01, 0.08, 0.35], "600 K": [-0.21, -0.09, 0.06, 0.34], "900 K": [-0.37, -0.19, 0.01, 0.32]}, "conductivity_mass_in_electron_masses": {"300 K": [0.64, 0.64, 0.66, 0.81], "600 K": [0.67, 0.68, 0.69, 0.83], "900 K": [0.71, 0.72, 0.73, 0.85]}, "seebeck_mass_in_electron_masses": {"300 K": [0.85, 0.85, 0.86, 1.2], "600 K": [0.88, 0.89, 0.91, 1.1], "900 K": [0.94, 0.95, 0.97, 1.2]}, "highest_power_factor_over_relaxation_time_1e10_W_per_m_K2_s": {"300 K": 5.1, "600 K": 16, "900 K": 31}, "doping_at_that_power_factor_per_cm3": {"300 K": 7e+19, "600 K": 5e+20, "900 K": 8e+20}, "seebeck_coefficient_at_that_power_factor_microvolt_per_K": {"300 K": -130, "600 K": -90, "900 K": -108}, "with_a_coefficient_of_at_least_100_microvolt_per_K": {"highest_power_factor_over_relaxation_time_1e10_W_per_m_K2_s": {"600 K": 16}, "doping_at_that_power_factor_per_cm3": {"600 K": 4e+20}, "seebeck_coefficient_at_that_power_factor_microvolt_per_K": {"600 K": -100}}, "gap_of_these_bands_eV": 4.64}, "ground_state": {"method": "r²SCAN", "program": "dft", "energy_above_hull_meV_per_atom": 72, "magnetic_order": "none"}, "notes_on_the_results": {"notes": ["The bands are r²SCAN's, corrected by a fit to HSE06's own levels at 99 k-points. Near the edges the fit misses a point that is left out of it by about 11 meV, on average.", "The bands have a gap of 4.64 eV, against a gap of 3.11 eV in r²SCAN with spin–orbit coupling.", "Within 0.3 eV of their bottom, the conduction bands have minima at the zone-boundary point k = (0, 0.5, 0.5) (one valley). Here k is in the reciprocal axes of the conventional cell. Near the valence band's top the fit misses one of HSE06's own levels by 50 meV. Valleys with a barrier of under 15 meV between them count as one.", "The highest power factor is sought among the dopings of 10¹⁷ to 10²¹ per cm³ that give the coefficient the carriers' own sign, and leave the Fermi level within 0.5 eV of the gap. At 600 K its coefficient is under 100 μV/K in size, so the carriers' own conduction of heat would leave a poor thermoelectric."]}, "run_times": {"this_property": ["r²SCAN+SOC single point with band energies, 7 runs (6 atoms, 100 k-points): from 6 s (bands at 31 k-points) to 13 s (bands at 150 k-points) on 16 vCPUs (AMD EPYC), summing to 63 s.", "Gaussian-process model of a hybrid's correction to the bands, 4 runs: 2 to 3 s each on 4 vCPUs (AMD EPYC), summing to 11 s.", "HSE06+SOC single point with band energies, 3 runs (6 atoms, 60 k-points, light settings): from 23 s (bands at 28 k-points) to 30 s (bands at 20 k-points) on 16 vCPUs (AMD EPYC), summing to 79 s.", "BoltzTraP2, band interpolation and Boltzmann transport (6 atoms, 6 bands, 678 irreducible k-points): 14 s on 4 vCPUs (AMD EPYC).", "BoltzTraP2, band interpolation and search for valleys (6 atoms, 6 bands, 678 irreducible k-points): 10 s on 4 vCPUs (AMD EPYC).", "Together these used 40 vCPU-minutes."]}}